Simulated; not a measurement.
{"formula": "LiIn", "space_group": "Fd-3m", "property": "relaxed structure and ground state", "method": {"name": "r²SCAN", "program": "dft", "in_general": "The crystal is relaxed with density functional theory in a plane-wave PAW code, using r²SCAN, a meta-GGA functional, with spin. DFT starts from a learned potential's guess (PET-MAD or PET-OMat) where that lies near the starting structure, and from the starting structure too where the guess goes far. A few collinear magnetic orders are tried wherever a moment survives, and the relaxation keeps the starting symmetry unless such an order lowers it. All this is at 0 K, for perfectly ordered crystals, without zero-point energy, spin–orbit coupling, a Hubbard U or long-range dispersion forces."}, "values": {"volume_Å3_per_atom": 19.88, "density_g_per_cm3": 5.08, "formation_energy_eV_per_atom": -0.357, "cohesive_energy_eV_per_atom": 2.35, "band_gap_eV": 0.0, "magnetic_order": "none"}, "structure": {"origin_choice": 2, "cell": {"a": 6.827}, "sites": [["Li", "8a", 0.125, 0.125, 0.125], ["In", "8b", 0.375, 0.375, 0.375]], "relaxed_in": "r²SCAN", "starting_structure": "a measured one from the Crystallography Open Database", "before_relaxation": {"space_group": "Fd-3m", "origin_choice": 2, "cell": {"a": 6.786}, "sites": [["Li", "8a", 0.125, 0.125, 0.125], ["In", "8b", 0.375, 0.375, 0.375]]}}, "measured": ["Measured at an unlisted temperature: a = 6.786 Å (Zeitschrift für Physikalische Chemie, Abteilung B: Chemie der Elementarprozesse, Aufbau der Materie 20, 245, 1933; COD 1539527). Cells that old were often given in kX units, and so may be 0.2% too short. The relaxed volume is 1.8% larger."], "notes_on_the_results": {"notes": ["Relaxed LiIn: space group Fd-3m, 4 atoms in the primitive cell, 19.88 Å³ per atom, 5.08 g/cm³", "Neighbours: Li has 4 Li at 2.96 Å and 10 In (4 at 2.96 and 6 at 3.41 Å). In has 10 Li (4 at 2.96 and 6 at 3.41 Å) and 4 In at 2.96 Å.", "Formation energy: −0.357 eV per atom, from bcc Li (space group Im-3m) and tetragonal In (space group I4/mmm).", "Magnetism: no moments survive from a start with parallel spins.", "Band gap (r²SCAN): none, as the valence and conduction bands overlap, by at least 0.61 eV. The density of states at the Fermi level, averaged over about 0.1 eV, is 0.16 per eV per atom."]}, "run_times": {"this_calculation": ["r²SCAN single point, 3 runs (4 atoms): from 3 s (432 k-points, light settings) to 4 s (432 k-points, spin-polarised, light settings) on 4 vCPUs (Intel Xeon), summing to 11 s.", "r²SCAN relaxation, 2 runs (4 atoms, 4 steps): 7 s (8×8×8 k-mesh) and 20 s (14×14×14 k-mesh) on 4 vCPUs (Intel Xeon).", "r²SCAN single point with band energies, 3 runs (4 atoms, 8×8×8 k-mesh): from 3 s (bands at 15 k-points) to 8 s (bands at 299 k-points) on 4 vCPUs (Intel Xeon), summing to 15 s.", "Together these used 3.5 vCPU-minutes."]}}